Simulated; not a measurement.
{"formula": "TiAs", "space_group": "P6_3/mmc", "property": "surface energy and work function", "of": {"face": "(1 0 -1 0)", "termination": "As, with 2 Ti at 1.06 Å beneath it as cut"}, "method": {"name": "r²SCAN on a slab", "program": "dft", "known_error": "In our r²SCAN tests, work functions were 0.2 eV too low on average and up to 0.7 (37 faces of 16 crystals), and five elements' mean surface energies within 21% of measurement; compounds' are untested."}, "notes": ["The surface stress is rough: in our test on one face of a metal, it went from 0.8 to 1.9 N/m with the mesh and the thickness.", "The cut breaks 18.0 Ti–As (2.60 Å) bonds per nm², for the two new faces together.", "The slab is bare and stoichiometric. A learned potential (PET-OMat) chose its cut and starting positions, from which r²SCAN relaxed it. A reconstruction may have been missed, and no other thickness was tried."], "values": {"surface_energy_J_per_m2": 1.29, "work_function_eV": 4.69, "tensile_surface_stress_averaged_over_directions_N_per_m": 0.9, "outer_atoms_move_out_from_slab_middle_A": {"As": 0.0}}, "structure": {"cell": {"a": 3.672, "c": 6.039}, "sites": [["Ti", "2a", 0, 0, 0], ["As", "2c", "1/3", "2/3", 0.25]], "relaxed_in": "r²SCAN", "starting_structure": "a calculated one from the Materials Project", "slab": {"atoms": 20, "thickness_A": 15.9, "surface_cell": {"a": 3.67, "b": 6.04, "gamma": 90.0}}}, "ground_state": {"method": "r²SCAN", "program": "dft", "energy_above_hull_meV_per_atom": 7, "magnetic_order": "none"}, "notes_on_the_results": {"notes": ["The remaining notes are on the crystal's structure and ground state.", "The crystal lies 7 meV per atom above another structure of this formula, one from the Materials Project in space group P6_3/mmc too but with its atoms arranged differently."]}, "run_times": {"this_property": ["The learned potential PET-OMat, first guess at the structure, which DFT may not use (4 atoms): 11 s on 4 vCPUs (AMD EPYC).", "The learned potential PET-OMat, screening and relaxations of candidate slabs, 3 runs (at most 112 atoms): from 24 s (1 face) to 87 s (13 faces) on 16 vCPUs (Intel Xeon), summing to 2.4 min.", "r²SCAN relaxation in a fixed cell, 2 runs (cell with vacuum): 20 s (20 atoms, 60 k-points, 4 steps) and 97 s (48 atoms, 30 k-points, 6 steps) on 16 vCPUs (Intel Xeon).", "r²SCAN single point, 3 runs: from 19 s (4 atoms, 2,835 k-points) to 2.5 min (20 atoms, 135 k-points, cell with vacuum) on 4 vCPUs, summing to 3.7 min.", "r²SCAN single point, 2 runs: 27 s (8 atoms, 1,485 k-points) and 1.9 min (48 atoms, 64 k-points, cell with vacuum) on 16 vCPUs (AMD EPYC).", "r²SCAN relaxation in a fixed cell, 2 runs (24 atoms, 60 k-points, cell with vacuum, 4 steps): 43 to 89 s each on 16 vCPUs (Intel Xeon).", "r²SCAN single point, 2 runs (24 atoms, cell with vacuum): 55 s (135 k-points) and 2.2 min (120 k-points) on 16 vCPUs (Intel Xeon).", "r²SCAN single point (4 atoms, 2,880 k-points): 50 s on 4 vCPUs (Intel Xeon).", "Together these used 3.5 vCPU-hours.", "These runs were for 4 cuts of its faces together."]}}